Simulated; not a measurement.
{"formula": "Sb2S3", "space_group": "Pnma", "property": "the optical frequencies, with the atoms that move in each", "method": {"name": "lattice dynamics at Γ, starting from the crystal as relaxed in HSE06+D3", "program": "our DFT code", "run_in": "HSE06+D3", "as_run": ["Our DFT code calculated the vibrations at Γ by perturbation theory in HSE06+D3, for the relaxed crystal. The force constants come from a coarser k-mesh than usual, and are corrected by the change that r²SCAN shows between the two."], "in_general": "The harmonic frequencies at the zone centre of the primitive cell are calculated in the ground state's own method and magnetic order, for a metal or an insulator. They leave out the longitudinal shift, anharmonicity and the rest of the zone, so they can't show that a crystal is stable. Against 15 or more crystals' measurements, r²SCAN's and HSE06's highest frequency was typically 2 or 3% off, more if soft. Our DFT code gives the force constants, or VASP the forces on displaced atoms, from which our own scripts take them. The scripts impose the crystal's symmetry and the acoustic sum rule, and find the modes."}, "notes": ["Our DFT code calculated the vibrations at Γ by perturbation theory in HSE06+D3, for the relaxed crystal. The force constants come from a coarser k-mesh than usual, and are corrected by the change that r²SCAN shows between the two."], "structure": {"cell": {"a": 11.036, "b": 3.795, "c": 10.968}, "sites": [["Sb", "4c", 0.0241, 0.25, 0.1744], ["Sb", "4c", 0.3466, 0.25, 0.9655], ["S", "4c", 0.0507, 0.25, 0.6238], ["S", "4c", 0.2095, 0.25, 0.3074], ["S", "4c", 0.3756, 0.25, 0.5609]], "relaxed_in": "HSE06+D3", "starting_structure": "a measured one from the Crystallography Open Database"}, "values": {"lowest_optical_vibration_at_Γ_in_cm⁻¹": 29, "highest_vibration_at_Γ_without_the_longitudinal_shift_in_cm⁻¹": 357}, "notes_on_the_results": {"notes": ["Optical vibrations at Γ in cm⁻¹, each with the element that has the largest share of its kinetic energy: 29 (88% Sb), 36 (98% Sb), 36 (76% Sb), 39 (98% Sb), 50 (89% Sb), 52 (88% Sb), 53 (75% Sb), 56 (86% Sb), 57 (89% Sb), 68 (89% Sb), 69 (90% Sb), 76 (74% Sb), 79 (83% Sb), 81 (61% Sb), 84 (78% Sb), 92 (56% Sb), 102 (79% Sb), 108 (85% Sb), 119 (71% S), 124 (82% Sb), 128 (90% Sb), 132 (53% S), 133 (84% S), 138 (84% Sb), 139 (66% S), 172 (97% S), 173 (96% S), 198 (99% S), 204 (98% S), 205 (96% S), 208 (97% S), 214 (95% S), 218 (95% S), 218 (85% S), 219 (86% S), 223 (99% S), 224 (100% S), 242 (90% S), 245 (90% S), 254 (94% S), 255 (94% S), 260 (82% S), 264 (81% S), 271 (86% S), 271 (87% S), 278 (89% S), 283 (89% S), 293 (85% S), 309 (83% S), 313 (92% S), 314 (87% S), 324 (86% S), 325 (85% S), 328 (85% S), 328 (88% S), 340 (79% S), 357 (81% S). In a polar crystal these are the transverse frequencies.", "Each element's frequency in cm⁻¹, if one of its atoms moved in every primitive cell, all in step, with the other atoms held, as a root mean square over sites and directions: Sb 129 and S 239. That leaves out the forces between an atom and its own copies, the nearest 3.8 Å away, so an atom that moved alone could be far faster. The root mean square of all the frequencies at Γ, with the three acoustic ones as zero, is 202 cm⁻¹."]}, "run_times": {"this_calculation": ["Our DFT code, HSE06+D3 DFPT Γ-point phonons with their ground state (20 atoms, 12 k-points): 26 min on 32 vCPUs (AMD EPYC).", "Our DFT code, r²SCAN DFPT Γ-point phonons with their ground state, 2 runs (20 atoms): 2.8 min (12 k-points) and 7.3 min (48 k-points) on 16 vCPUs (Intel Xeon).", "Together these used 16 vCPU-hours."]}}